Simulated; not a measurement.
{"formula": "Pa3PuO8", "space_group": "Pm-3m", "property": "electric field gradients and quadrupole couplings", "method": {"name": "r²SCAN+U (U = 1 eV on Pu)", "program": "dft", "known_error": "In our tests on 74 crystals, none a known magnet or with a U, 83 quadrupole couplings lay typically 10% from the measured ones, but small ones can be far off, and in four salts with nearly degenerate d orbitals Fe's Mössbauer splittings were mostly 1.6 to 3 times too large."}, "notes": ["The gradients are for atoms at rest. Vzz is the tensor's principal value of largest size. A coupling is the size of eQVzz/h, for the isotope's tabulated quadrupole moment Q (Stone, IAEA, INDC(NDS)-0833, 2021).", "Spin–orbit coupling is left out, which can move the gradients at and beside Pa and Pu. In our tests it moved some heavy elements' by next to nothing, and Bi's in Bi₂Se₃ by over half.", "The remaining notes are on the crystal's structure and ground state.", "Few compounds of Pa have been made, so a missing competing phase is likelier than usual.", "A partly filled 5f shell has several states in r²SCAN, and a calculation can end in one that is up to 0.1 eV per atom above the lowest, with another gap and another ranking of the magnetic orders.", "The ground state's moments on protactinium and plutonium are the spins alone, without the orbital moments that spin–orbit coupling brings. The real moments on protactinium and plutonium, and their order, may be quite different, or they may vanish.", "r²SCAN+U can choose the wrong magnetic order, or give one to a crystal that really has none."], "caution": "Some of these results are doubtful; see the notes after them.", "values": {"sites": {"Pa": {"Vzz_1e21_V_per_m2": null}, "Pu": {"Vzz_1e21_V_per_m2": null}, "O": {"Vzz_1e21_V_per_m2": -0.68, "asymmetry": 0.15, "Vzz_axis": "towards a neighbouring Pu", "isotope": "17O", "quadrupole_coupling_size_MHz": 0.422, "highest_NQR_line_MHz": 0.126}}}, "structure": {"cell": {"a": 5.461}, "sites": [["Pa", "3c", 0, 0.5, 0.5], ["Pu", "1a", 0, 0, 0], ["O", "8g", 0.256, 0.256, 0.256]], "relaxed_in": "r²SCAN+U (U = 1 eV on Pu)", "starting_structure": "a calculated one from the Alexandria database"}, "ground_state": {"method": "r²SCAN+U", "program": "dft", "energy_above_hull_meV_per_atom": 0, "magnetic_order": "ferromagnetic", "kind_of_order_is_decided_in_this_method": false}, "notes_on_the_results": {"notes": ["In 10²¹ V/m², Vzz comes out as −7.21 (asymmetry 0.63) at Pa and −9.99 (asymmetry 0.82) at Pu. That isn't given as a value, since the f shell may be partly filled, and this calculation can't be relied on for which of its orbitals are filled.", "Among the atoms of O, Vzz lies along 4 different directions.", "By Löwdin's projections, O's p orbital along the axis of Vzz holds 1.62 electrons, and the two across it 1.60 each on average. These counts move charge from anions to cations, so they compare only between sites with like neighbours, and to about 0.03 electron. In our tests an imbalance of under 0.2 electron followed the gradient poorly.", "The gradients are those of the magnetic state, whose order, uneven filling of the orbitals or slight distortion can give a site a gradient or an asymmetry that the structure's symmetry forbids. Where it makes a site's atoms differ, the largest is given. Vzz runs from −0.68 to −0.41 at O and from −7.21 to −3.55 at Pa. An NQR line leaves out the hyperfine field of that order, which would split it.", "Where the asymmetry is near 1, Vzz's sign and axis say little.", "The remaining notes are on the crystal's structure and ground state.", "The magnetic order is undecided, since the lowest states are too close to rank with confidence.", "An order of the f orbitals shifts atoms by up to 0.02 Å, which is averaged out in the structure that is given.", "The electrons with a U may settle in several states, and this is the lowest that a search found in this cell.", "r²SCAN puts the filled 5f levels of protactinium too high and the empty ones too low, which can close a gap, and then makes its magnetic order unreliable. Such salts are usually insulators, so the real crystal may well have a gap.", "Spin–orbit coupling takes the ground state's density of states at the Fermi level from 0.38 to 0.59 per eV per atom. So large a change may come from a sharp peak, and is then unreliable."]}, "run_times": {"this_property": ["r²SCAN+U single point with electric field gradients, 2 runs (12 atoms, spin-polarised): 71 s (600 k-points) and 5.9 min (1,134 k-points) on 16 vCPUs.", "r²SCAN+U single point (12 atoms, 640 k-points, spin-polarised): 3.0 min on 16 vCPUs (Intel Xeon).", "Together these used 2.7 vCPU-hours."]}}